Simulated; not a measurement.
{"formula": "Fr2TlFeO4", "space_group": "I-4", "property": "Bader charges", "method": {"name": "r²SCAN+U (U = 2.5 eV on Fe), with Bader's analysis of the density", "program": "our DFT code", "known_error": "In our tests on over 100 crystals, our DFT code's and VASP's mean charges of an element differed by 0.01 e in the median, and by about 0.3 e at most, in perchlorates, where our DFT code's match a calculation with all the electrons."}, "notes": ["A Bader charge is not an oxidation state: in a salt it's usually smaller, and in an alloy it also counts how the atoms share the space.", "Our own script averages the atoms' charges, and gives any maximum of the density on a bond between two like atoms of a non-metal or metalloid to those atoms.", "The values leave out spin–orbit coupling.", "The remaining notes are on the crystal's structure and ground state.", "Nearly all the compounds of Fr from which the hull is built are copies of like elements' compounds, so a missing competing phase is likelier than usual.", "In our tests on oxides, the gap in r²SCAN with a U missed measured ones by 0.5 eV on average, and was about as often too wide as too narrow.", "r²SCAN+U can choose the wrong magnetic order, or give one to a crystal that really has none."], "structure": {"cell": {"a": 6.358, "c": 8.384}, "sites": [["Fr", "2a", 0, 0, 0], ["Fr", "2c", 0, 0.5, 0.25], ["Tl", "2b", 0, 0, 0.5], ["Fe", "2d", 0, 0.5, 0.75], ["O", "8g", 0.1063, 0.2729, 0.6305]], "relaxed_in": "r²SCAN+U (U = 2.5 eV on Fe)", "starting_structure": "a guess, made by putting other elements into another crystal's structure, with its cell estimated from like compounds, by learned potentials and a fit to DFT's volumes"}, "values": {"mean_charges_e": {"Fr": 0.85, "Tl": 1.42, "Fe": 1.79, "O": -1.23}, "mean_basin_volumes_Å3": {"Fr": 35.7, "Tl": 19.9, "Fe": 9.9, "O": 17.0}}, "ground_state": {"method": "r²SCAN+U", "program": "our DFT code", "energy_above_hull_meV_per_atom": 32, "magnetic_order": "antiferromagnetic"}, "run_times": {"this_property": ["Our DFT code, r²SCAN+U single point with Bader charges (16 atoms, 108 k-points, spin-polarised): 20 s on 16 vCPUs (Intel Xeon)."]}}